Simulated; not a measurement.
{"formula": "La3Y12Sc", "space_group": "P4/mmm", "property": "magnetic moments under pressure", "method": {"name": "r²SCAN, from cells of slightly less and more volume with the shape and atoms relaxed, at 0 K", "program": "dft", "known_error": "In our tests of r²SCAN on three strongly magnetic metals, the net moment's fall with pressure was within 12% of the measured one in two of them, but three times too small in YFe₂, and in 29 crystals whose d ln m/d ln V was 1 or more, another meta-GGA found no magnetic order in half, and typically differed by a factor of two in the rest."}, "notes": ["The remaining notes are on the crystal's structure and ground state.", "r²SCAN can give a metal moments that are too large, or that the real one lacks, and can choose the wrong order."], "values": {"log_moment_slope_with_log_volume": 0.68, "hydrostatic_bulk_modulus_GPa": 37.0}, "structure": {"cell": {"a": 5.093, "c": 20.918}, "sites": [["La", "1a", 0, 0, 0], ["La", "2g", 0, 0, 0.2537], ["Y", "1c", 0.5, 0.5, 0], ["Y", "1d", 0.5, 0.5, 0.5], ["Y", "2h", 0.5, 0.5, 0.2555], ["Y", "4i", 0, 0.5, 0.1272], ["Y", "4i", 0, 0.5, 0.3808], ["Sc", "1b", 0, 0, 0.5]], "relaxed_in": "r²SCAN", "starting_structure": "a calculated one from the Alexandria database"}, "ground_state": {"method": "r²SCAN", "program": "dft", "energy_above_hull_meV_per_atom": 41, "magnetic_order": "antiferromagnetic"}, "notes_on_the_results": {"notes": ["With 2% less and more volume (steps of 0.02 in ln V), and the shape and atoms relaxed, in the same magnetic order, the pressure changes by +0.76 and −0.72 GPa, which is a bulk modulus of 37.0 GPa. Each 1% of volume changes a by 0.33% and c by 0.33%.", "The integral of the spin density's size, which is 0.72 μB per atom, changes by −1.41% when squeezed and by +1.31% when stretched, so d ln m/d ln V is 0.68."]}, "run_times": {"this_property": ["r²SCAN relaxation in a fixed cell, 5 runs (32 atoms, 100 k-points, spin-polarised): from 4.3 min (1 step) to 8.9 min (3 steps) on 16 vCPUs (Intel Xeon), summing to 31 min."]}}